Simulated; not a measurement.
{"formula": "RbMnInI4", "space_group": "P2_1/m", "property": "orbital make-up of the electronic states", "method": {"name": "r²SCAN+U+rVV10 (U = 1.7 eV on Mn), with Löwdin's projections of the states", "program": "our DFT code", "known_error": "In our tests on eleven compounds of Cr to Ni, VASP's U, which acts on other orbitals than our DFT code's, gave the d states 1 to 9 points more of the valence edge, in one made the lowest empty state another band's, and moved the d states' centre up by up to 0.4 eV and the anion's p down by up to 0.6 in the five where those were compared, while another choice of orbitals often changes a share by 10 to 60% of itself."}, "notes": ["Our DFT code projects the states on free atoms' orbitals, made orthogonal by Löwdin's method, and our own script averages over energy, so counts and shares are approximate.", "A shell's centre is the mean energy of the middle 80% of its filled states, over all its element's atoms, and its marks are the means around their 10% and 90% points. Its count includes its share of the bonds, so a formally empty shell has one too.", "Energies are from the valence-band top, and states are counted down to −12 eV, or −17 for Rb 4p, In 5s, In 5p and I 5p. A shell may have gaps between its marks, so its centre is a mean and needn't be a level. Weight in a distant band can pull a mark far out, and the centre too.", "The U lowers the filled states of the shell that it acts on and raises the empty ones, so these figures depend on its size.", "The shares of the highest filled and the lowest empty state are means over any states that are degenerate with them. Those within 0.3 eV can differ, since a flatter band nearby can outweigh that state.", "The rest of the states lies in shells that aren't named, such as most elements' outer s, or in no orbital, as between the atoms. Most metals' empty p shells aren't projected on, so their neighbours' counts and shares take in part of that weight.", "These states are calculated without spin–orbit coupling, which would split I 5p, In 5p and Rb 4p.", "The remaining notes are on the crystal's structure and ground state.", "In our tests on five chlorides and bromides, the gap in r²SCAN with a U was up to 1.5 eV too narrow.", "r²SCAN+U+rVV10 can choose the wrong magnetic order, or give one to a crystal that really has none."], "values": {"filled_shells": {"Rb 4p": {"electrons_per_atom": 6.0, "centre_eV": -10.34, "lower_mark_eV": -10.4, "upper_mark_eV": -10.3}, "Mn 3d": {"electrons_per_atom": 5.3, "centre_eV": -3.76, "lower_mark_eV": -4.2, "upper_mark_eV": -1.5}, "In 5s": {"electrons_per_atom": 2.0, "centre_eV": -2.52, "lower_mark_eV": -4.3, "upper_mark_eV": -0.2}, "In 5p": {"electrons_per_atom": 0.9, "centre_eV": null, "lower_mark_eV": null, "upper_mark_eV": -1.1}, "I 5p": {"electrons_per_atom": 5.5, "centre_eV": -1.62, "lower_mark_eV": -3.3, "upper_mark_eV": -0.6}}, "shares_within_0.3_eV_of_the_valence_band_top_percent": {"I 5p": 68, "In 5s": 24, "Mn 3d": 5, "In 5p": 1, "the rest": 2}, "shares_within_0.3_eV_of_the_conduction_band_bottom_percent": {"Mn 3d": 46, "In 5p": 33, "I 5p": 5, "the rest": 15}, "shares_of_the_highest_filled_state_percent": {"I 5p": 63, "In 5s": 32, "Mn 3d": 4, "the rest": 2}, "shares_of_the_lowest_empty_state_percent": {"In 5p": 45, "Mn 3d": 27, "I 5p": 5, "the rest": 23}}, "structure": {"cell": {"a": 7.808, "b": 8.002, "c": 9.773, "beta": 108.66}, "sites": [["Rb", "2e", 0.2092, 0.25, 0.0446], ["Mn", "2e", 0.7767, 0.25, 0.2113], ["In", "2e", 0.2548, 0.25, 0.565], ["I", "2e", 0.5697, 0.25, 0.3842], ["I", "2e", 0.6112, 0.25, 0.9219], ["I", "4f", 0.0183, 0.5062, 0.2827]], "relaxed_in": "r²SCAN+U+rVV10 (U = 1.7 eV on Mn)", "starting_structure": "a calculated one from the Alexandria database"}, "ground_state": {"method": "r²SCAN+U+rVV10", "program": "our DFT code", "energy_above_hull_meV_per_atom": 34, "magnetic_order": "antiferromagnetic"}, "notes_on_the_results": {"notes": ["Part of In 5p lies far down, among the s bands, which pull its lower mark down to −12.0 eV, and can pull its centre too, which comes out at −3.58 eV, so neither is given as a value.", "The highest energy at which Rb 4p holds most of the states is −10.27 eV, and the next band begins 5.80 eV above that."]}, "run_times": {"this_property": ["Our DFT code, r²SCAN+U+rVV10 single point with density of states (14 atoms, 36 k-points, 336-point k-mesh for the density of states, spin-polarised): 5.6 min on 16 vCPUs (Intel Xeon)."]}}